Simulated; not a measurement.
{"formula": "Y2MgNi2", "space_group": "P4/mbm", "property": "optical response and colour of a metal", "method": {"name": "r²SCAN", "program": "dft", "known_error": "In our tests on 21 metals, its reflectance near 633 nm missed the measured one by 4 percentage points in the median, but by 19 to 28 in copper, TiN and AuAl₂, and in an earlier test by 38 in VN."}, "notes": ["The spectrum is that of independent particles, without local fields or spin–orbit coupling. The free electrons' damping isn't calculated, but taken as 0.1 eV. The transitions between bands are smeared by 0.1 eV, and their lifetimes, which would smooth peaks and dips, are left out.", "A reflectance is a flat surface's at normal incidence, and the colour is that of its mirror reflection in daylight. They and ε are means over polarisations. The film is free-standing and has that mean ε, and the sunlight is AM1.5G. The sphere is far smaller than the wavelength, and a value for a range is a mean over photon energy. The dip is the lowest clear local minimum from 390 to 750 nm, and its place is only rough.", "The lowest plasmon is taken as the first energy at which ε₁ rises through zero with an ε₂ under 2, or under 5 if that zero is sharp. The strongest peak of energy loss can lie far higher. Over 8 eV ε₁ often grazes zero, so the plasmon can be many eV wide, and another zero could have counted. Its energy hasn't been tested against measurement."], "structure": {"cell": {"a": 7.335, "c": 3.754}, "sites": [["Y", "4g", 0.1755, 0.6755, 0], ["Mg", "2b", 0, 0, 0.5], ["Ni", "4h", 0.3834, 0.8834, 0.5]], "relaxed_in": "r²SCAN", "starting_structure": "a calculated one from the Materials Project"}, "values": {"unscreened_plasma_energy_of_free_electrons_eV": 3.51, "polarisation_of_plasmon_and_onset": "none, as they are those of the mean ε", "lowest_plasmon_eV": 12.49, "interband_onset_eV": null, "reflectance_percent": {"450 nm": 60, "550 nm": 59, "633 nm": 63, "650 nm": 64}, "permittivity_at_633_nm": {"ε1": -8.7, "ε2": 18}, "dip_in_reflectance": {"wavelength_nm": 510, "reflectance_percent": 57}, "interband_ε2": {"0.5 eV": 92, "0.75 eV": 50, "1 eV": 44, "1.25 eV": 34, "1.5 eV": 27, "2 eV": 17, "3 eV": 11, "5 eV": 3.9}, "plasmonic_quality_−ε1/ε2_at_633_nm": 0.49, "colour_CIELAB": {"L*": 81, "a*": 3, "b*": 0, "C*": 3}, "sunlight_absorbed_by_an_opaque_piece_percent": 35, "daylight_through_a_10_nm_film_percent": 27, "width_of_hyperbolic_range_eV": 0.0, "absorption_of_a_small_sphere_in_water_um2_per_um3": {"400 to 700 nm": 18, "700 to 1350 nm": 4.6}, "mean_interband_ε2_from_800_to_2500_nm": 45}, "ground_state": {"method": "r²SCAN", "program": "dft", "energy_above_hull_meV_per_atom": 5, "magnetic_order": "none"}, "notes_on_the_results": {"notes": ["With the transitions between bands, the lowest plasmon lies at 12.49 eV, where the mean ε₁ rises through zero and ε₂, with the free electrons' part, is 0.65.", "The mean ε₂ of the transitions between bands is already over 1 at 0.3 eV, the lowest energy that is looked at, so no onset is given. A clear window, in which it stays under 1 just above the plasmon, is looked for only where the plasmon lies under 5 eV.", "At 633 nm, depending on the polarisation, it reflects 64% across c and 60% along c, a contrast of 4 points.", "The absorption of a small sphere of it in water has no strong, clear peak between 0.5 and 5 eV, but rises to 124 μm² per μm³ by 5 eV. The sphere's plasmon needs ε₁ near −3.5 and a small ε₂.", "From 1.12 eV to 1.25 eV, ε₁ is negative for one polarisation and positive for another, and that is the widest of several such stretches. But to count as hyperbolic it has to be larger in size than ε₂ in both, and no such range is 0.05 eV wide. Within that stretch it comes nearest at 1.20 eV, where ε is −17 + 36i across c and 2.9 + 33i along c."]}, "run_times": {"this_property": ["r²SCAN single point with independent-particle optics (10 atoms, 300 k-points, 150-point k-mesh for the optics, 170 bands, k·p interpolation between the k-points): 74 s on 4 vCPUs (AMD EPYC)."]}}